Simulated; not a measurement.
{"formula": "Na(H3PO4)(HSO4)", "space_group": "P2_1", "property": "a calculation that gave no result", "of": {"calculation": "a switching path"}, "method": {"name": "a switching path, for the crystal as relaxed in r²SCAN+rVV10", "program": "The DFT code for the ground state"}, "notes": ["The remaining notes are on the crystal's structure and ground state.", "The gap in r²SCAN+rVV10 is typically 20 to 30% too narrow, by our tests."], "structure": {"cell": {"a": 5.416, "b": 6.71, "c": 8.483, "beta": 96.43}, "sites": [["Na", "2a", 0.0133, 0, 0.4461], ["H", "2a", 0.0884, 0.6398, 0.927], ["H", "2a", 0.1552, 0.5504, 0.2476], ["H", "2a", 0.4325, 0.0427, 0.868], ["H", "2a", 0.4556, 0.516, 0.7761], ["P", "2a", 0.1235, 0.251, 0.8803], ["S", "2a", 0.4588, 0.2676, 0.3613], ["O", "2a", 0.0105, 0.6374, 0.2664], ["O", "2a", 0.0466, 0.7643, 0.9853], ["O", "2a", 0.1799, 0.4596, 0.8286], ["O", "2a", 0.2862, 0.2766, 0.4802], ["O", "2a", 0.2798, 0.7684, 0.5791], ["O", "2a", 0.3622, 0.1361, 0.9429], ["O", "2a", 0.3999, 0.0609, 0.2801], ["O", "2a", 0.3999, 0.4234, 0.2396]], "relaxed_in": "r²SCAN+rVV10", "starting_structure": "a calculated one from the Materials Project"}, "ground_state": {"method": "r²SCAN+rVV10", "program": "dft", "energy_above_hull_meV_per_atom": 0, "magnetic_order": "none"}, "notes_on_the_results": {"notes": ["The polarisation would be the change from a reference, a non-polar structure halfway to the reversed crystal, and each near one that DFT was given couldn't be relaxed, or changed too far as it relaxed. The search went on to far references, which take a large shear, or a shift of over 1.2 Å for some atom or 0.56 Å as a root mean square. Their paths' values are printed only for comparison, since a real crystal may well not switch by so long a route. A far one, in space group C222_1, lies 23.8 meV per atom above the crystal. Its unrelaxed path's barrier is 226 meV per atom, and it carries 31.8 μC/cm². A far one, in space group P222_1, lies 158 meV per atom above the crystal. Its unrelaxed path's barrier is 339 meV per atom, and it carries 3.3 μC/cm². Of four far references that were found, DFT was given only the two that a learned potential, PET-OMat, chose after relaxing each itself. No value here is the potential's."]}, "run_times": {"this_calculation": ["r²SCAN+rVV10 relaxation, 9 runs (30 atoms): from 7 s (36 k-points, 2 steps) to 74 s (36 k-points, 23 steps) on 16 vCPUs, summing to 3.9 min.", "The learned potential PET-OMat, screening of polarisation-switching paths (30 atoms, 4 paths): 2.3 min on 4 vCPUs (AMD EPYC).", "r²SCAN+rVV10 single point with band energies, 4 runs (30 atoms, 36 k-points): from 7 s (bands at 15 k-points) to 27 s (bands at 72 k-points) on 16 vCPUs (Intel Xeon), summing to 70 s.", "r²SCAN+rVV10 single point with Berry-phase polarisation, 22 runs (30 atoms): from 11 s (80 k-points) to 32 s (100 k-points) on 16 vCPUs, summing to 7.0 min.", "Together these used 3.3 vCPU-hours."]}}